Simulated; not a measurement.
{"formula": "CaAl2Te4", "space_group": "P4/nbm", "property": "Seebeck coefficient against doping and temperature", "of": {"carriers": "electrons"}, "method": {"name": "Boltzmann equation at a constant relaxation time, on HSE06's bands with spin–orbit coupling, as our own script fitted them to its levels and r²SCAN's", "program": "The DFT code and BoltzTraP2 26.3.1", "known_error": "In our only tests with gaps over 1 eV in r²SCAN, on three oxides and TiCoSb, whose gaps reach 2.2 eV, it fell short of all 14 measured coefficients, typically by a third. Our checks add no k-points between the lines that a note describes, so a value can occasionally be off by several times what they show, above all where many bands cross near an edge, as in a supercell."}, "notes": ["Each mass is that of one parabolic band with as many electrons and the same conductivity or Seebeck coefficient.", "The values without an axis are for grains of all orientations side by side.", "While one sign of carrier conducts, the coefficient depends on how the relaxation time changes with energy, and not on its length. The second set of values has scattering in proportion to the density of states, which in doped crystals missed measurements by more, nearly always falling short, and sometimes had the wrong sign.", "Doping only moves the Fermi level in the static crystal's bands, which is crude at 10²¹ per cm³. Phonon drag and polarons are left out, and whether the crystal can be so doped or so heated isn't calculated.", "The remaining notes are on the crystal's structure and ground state.", "The gap in r²SCAN+rVV10 is typically 20 to 30% too narrow, by our tests.", "With spin–orbit coupling a gap in r²SCAN+rVV10 is usually too narrow, so it needn't be nearer the real one than the gap without."], "caution": "Some of these results are doubtful; see the notes after them.", "structure": {"origin_choice": 2, "cell": {"a": 8.08, "c": 6.703}, "sites": [["Ca", "2a", 0.25, 0.25, 0], ["Al", "2c", 0.75, 0.25, 0], ["Al", "2d", 0.75, 0.25, 0.5], ["Te", "8m", 0.0725, 0.9275, 0.2474]], "relaxed_in": "r²SCAN+rVV10", "starting_structure": "a calculated one, made by putting other elements into a structure from the Materials Project or the Crystallography Open Database and relaxing it with the learned potential PET-OMat"}, "values": {"net_doping_per_cm3": [1e+18, 1e+19, 1e+20, 1e+21], "seebeck_coefficient_microvolt_per_K": {"300 K": [-326, -150, -67, null], "600 K": [-445, -258, -121, null], "900 K": [-523, -330, -166, null]}, "seebeck_coefficient_with_scattering_by_density_of_states_microvolt_per_K": {"300 K": [-273, -97, -27, null], "600 K": [-359, -170, -50, null], "900 K": [-423, -230, -78, null]}, "seebeck_coefficient_by_axis_microvolt_per_K": {"a": {"300 K": [-325, -149, -61, null], "600 K": [-439, -251, -113, null], "900 K": [-514, -321, -158, null]}, "c": {"300 K": [-326, -151, -74, null], "600 K": [-453, -266, -130, null], "900 K": [-535, -342, -176, null]}}, "conductivity_over_relaxation_time_1e18_per_ohm_m_s": {"300 K": [0.1, 1.0, 8.6, null], "600 K": [0.096, 0.94, 8.3, null], "900 K": [0.086, 0.85, 7.7, null]}, "conductivity_over_relaxation_time_by_axis_1e18_per_ohm_m_s": {"a": {"300 K": [0.093, 0.91, 7.1, null], "600 K": [0.083, 0.81, 6.8, null], "900 K": [0.072, 0.71, 6.2, null]}, "c": {"300 K": [0.13, 1.3, 12, null], "600 K": [0.12, 1.2, 11, null], "900 K": [0.11, 1.1, 11, null]}}, "undoped_seebeck_coefficient_microvolt_per_K": {"900 K": -460}, "undoped_seebeck_coefficient_with_scattering_by_density_of_states_microvolt_per_K": {"900 K": -956}, "undoped_seebeck_coefficient_by_axis_microvolt_per_K": {"a": {"900 K": -438}, "c": {"900 K": -489}}, "undoped_conductivity_over_relaxation_time_1e18_per_ohm_m_s": {"900 K": 7.7e-05}, "undoped_conductivity_over_relaxation_time_by_axis_1e18_per_ohm_m_s": {"a": {"900 K": 6.5e-05}, "c": {"900 K": 0.0001}}, "undoped_carriers_of_each_sign_per_cm3": {"900 K": 640000000000000.0}, "fermi_level_above_the_conduction_band_bottom_eV": {"300 K": [-0.03, 0.05, 0.21, null], "600 K": [-0.12, 0.01, 0.19, null], "900 K": [-0.25, -0.07, 0.16, null]}, "conductivity_mass_in_electron_masses": {"300 K": [0.27, 0.28, 0.33, null], "600 K": [0.29, 0.3, 0.34, null], "900 K": [0.33, 0.33, 0.37, null]}, "seebeck_mass_in_electron_masses": {"300 K": [0.27, 0.28, 0.49, null], "600 K": [0.34, 0.36, 0.49, null], "900 K": [0.42, 0.43, 0.51, null]}, "highest_power_factor_over_relaxation_time_1e10_W_per_m_K2_s": {"300 K": 3.9, "600 K": 12, "900 K": 23}, "doping_at_that_power_factor_per_cm3": {"300 K": 1e+20, "600 K": 1e+20, "900 K": 2e+20}, "seebeck_coefficient_at_that_power_factor_microvolt_per_K": {"300 K": -65, "600 K": -104, "900 K": -125}, "with_a_coefficient_of_at_least_100_microvolt_per_K": {"highest_power_factor_over_relaxation_time_1e10_W_per_m_K2_s": {"300 K": 2.7}, "doping_at_that_power_factor_per_cm3": {"300 K": 3e+19}, "seebeck_coefficient_at_that_power_factor_microvolt_per_K": {"300 K": -100}}, "gap_of_these_bands_eV": 1.83}, "ground_state": {"method": "r²SCAN+rVV10", "program": "dft", "energy_above_hull_meV_per_atom": 7, "magnetic_order": "none"}, "notes_on_the_results": {"notes": ["The bands are r²SCAN's, corrected by a fit to HSE06's own levels at 35 k-points. Near the edges the fit misses a point that is left out of it by about 2 meV, on average.", "The bands have a gap of 1.83 eV, against a gap of 1.59 eV in r²SCAN with spin–orbit coupling.", "Within 0.3 eV of their bottom, the conduction bands have minima at Γ (one valley) and at Z (one valley, 0.14 eV higher). Valleys with a barrier of under 15 meV between them count as one. Where two bands cross, the interpolation can make the crossing look like a valley.", "The sums count the calculated bands' states within 1.2 eV of the band edges, with BoltzTraP2's limit on the Fermi function's argument (fd._FD_XMAX) set to 60. For the second set, our script finds the mean squared velocity at each energy in bins of 0.005 meV, on up to eight randomly shifted k-meshes.", "BoltzTraP2 interpolated the bands from 306 k-points that symmetry leaves distinct, and misses further points near the edges by about 1 meV. The crystal's lattice planes lie up to 8.1 Å apart, so each k-point near a band edge was put on a line of 16 across the zone, at right angles to those planes. As a check, the sums were repeated with lines of half as many, with other random shifts. That changes the given tables of Seebeck coefficients and conductivities by 1% or less, with a coefficient's size taken as at least 86 μV/K and at most 500.", "The undoped values hang on the gap, and the coefficient above all on the assumption that electrons and holes have the same relaxation time. At 900 K they hold only for a perfect crystal, since a real one's defects can outnumber so few carriers. At 300 and 600 K so few carriers cross the gap that they aren't given.", "A null Seebeck coefficient at one doping is where the Fermi level would lie over 0.5 eV beyond the gap, which wasn't calculated.", "The highest power factor is sought among the dopings of 10¹⁷ to 10²¹ per cm³ that give the coefficient the carriers' own sign, and leave the Fermi level within 0.5 eV of the gap. At 300 K its coefficient is under 100 μV/K in size, so the carriers' own conduction of heat would leave a poor thermoelectric."]}, "run_times": {"this_property": ["r²SCAN single point, 2 runs (14 atoms): 10 s (24 k-points) and 15 s (96 k-points) on 4 vCPUs (AMD EPYC).", "r²SCAN single point with band energies (14 atoms, 24 k-points, bands at 53 k-points): 12 s on 16 vCPUs (AMD EPYC).", "r²SCAN single point with band energies (14 atoms, 24 k-points, bands at 28 k-points): 20 s on 4 vCPUs (AMD EPYC).", "r²SCAN+SOC single point with band energies, 4 runs (14 atoms, 24 k-points): from 10 s (bands at 5 k-points) to 87 s (bands at 77 k-points) on 16 vCPUs, summing to 2.6 min.", "Gaussian-process model of a hybrid's correction to the bands, 3 runs: 1 s each on 4 vCPUs (Intel Xeon), summing to 3 s.", "HSE06+SOC single point with band energies, 2 runs (14 atoms, 8 k-points, light settings): 74 s (bands at 18 k-points) and 2.4 min (bands at 12 k-points) on 32 vCPUs.", "r²SCAN+SOC single point with band energies, 2 runs (14 atoms, 24 k-points, bands at 86 k-points): 63 s to 1.9 min each on 16 vCPUs (Intel Xeon).", "BoltzTraP2, band interpolation and Boltzmann transport, 2 runs (14 atoms, 10 bands): 6 s (250 irreducible k-points) and 7 s (306 irreducible k-points) on 4 vCPUs (AMD EPYC).", "BoltzTraP2, band interpolation and search for valleys (14 atoms, 10 bands, 140 irreducible k-points): 3 s on 4 vCPUs (AMD EPYC).", "Together these used 3.5 vCPU-hours."]}}